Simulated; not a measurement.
{"material": "amorphous Al₇₂Sr₁₇Si₁₁ oxynitride with 23% N", "family": "silicate glasses and oxynitrides", "design": {"base": "Al", "second": "Si", "second_percent": 11, "third": "Sr", "third_percent": 17, "fourth": null, "fourth_percent": 0, "nitrogen": 23}, "nominal_atomic_percent": {"Al": 31.06, "N": 13.08, "O": 43.79, "Si": 4.74, "Sr": 7.33}, "method": "One cell of this glass, which learned potentials quenched from the melt and DFT then relaxed. One cell's values scatter about the glass's. Springs kept the hot anions from pairing. So fast a quench leaves more disorder than a real glass has, and the composition may really crystallise or unmix. VASP then calculated the cells in r²SCAN+rVV10 at one k-point, without spin. A cell counts as relaxed if no force is over 0.15 eV/Å. A learned potential proposes how the ions follow a strain or a field, and directions in which it slides are pinned. That can leave one cell's modulus a fifth too high. The moduli are Voigt's averages, an upper bound. Neighbours are counted within 1.32 times the cation's usual distance to its three nearest anions, and their means are over the cations. The mean bond length averages each kind of bond's median. The formation energy is from the elements' crystals and molecules, whose runs had their own cutoff and k-meshes, with no correction. The electrons' responses are plain r²SCAN's. The spectrum is of independent electrons on a finer mesh, with the empty bands raised by HSE06's shift. Tauc's line is fitted where α is 30,000 to 200,000 per cm, and no gap is given where it ends well below the cells' lowest transitions. The index is at 633 nm, from ε∞ in a finite field, with that spectrum's dispersion.", "check_against_measurements": {"summary": "Against measurements on dense films and bulk glasses of oxides and oxynitrides, this method's mean error, and its root-mean-square error in a change, were: density 1% low and 5% (45 cases); Young's modulus 18% low and 21% (29 cases); index 1% high and 3% (34 cases); dielectric constant κ 3% low and 37% (76 cases); Tauc gap 13% low and 23% (31 cases, and 1 with no value). Over amorphous materials of all sorts, they were 1% high and 2% for 50 bond lengths, and 1% high and 13% for 53 coordination numbers. No formation energy or thermal conductivity was compared.", "properties": {"density": {"bar": "met", "least_change_taken_as_resolved": "12%"}, "Young's modulus": {"bar": "missed, with an error in a change of 21% (23% among films), against a bar of 11% and 64% for predicting no change", "least_change_taken_as_resolved": "26%"}, "refractive index": {"bar": "missed, with an error in a change of 4.1% among films, against a bar of 3.5% and 19% for predicting no change", "least_change_taken_as_resolved": "7%"}, "dielectric constant κ": {"bar": "missed, with an error in a change of 37% (45% among films), against a bar of 15% and 90% for predicting no change", "least_change_taken_as_resolved": "57%"}, "Tauc gap": {"bar": "missed, with an error in a change of 23%, against a bar of 9% and 39% for predicting no change", "least_change_taken_as_resolved": "26%"}, "mean bond length": {"bar": "missed, with an error in a change of 2.7% among films, against a bar of 2% and 22% for predicting no change", "least_change_taken_as_resolved": "4%"}, "mean coordination number": {"bar": "missed, with an error in a change of 13% (15% among films), against a bar of 10% and 69% for predicting no change", "least_change_taken_as_resolved": "17%"}}}, "atoms_in_the_cell": {"Al": 31, "N": 13, "O": 43, "Si": 4, "Sr": 8}, "density_g_per_cm3": 3.466, "youngs_modulus_gpa": 142.551, "mean_coordination": 4.767, "mean_bond_length_angstrom": 2.036, "formation_energy_ev_per_atom": -2.768, "bulk_modulus_gpa": 111.264, "shear_modulus_gpa": 55.404, "failures": [], "structure_from_the_learned_potential": {"cubic_cell_side_angstrom": 10.664, "positions_angstrom": {"Al": [[10.394, 9.498, 1.891], [1.542, 7.358, 3.824], [7.293, 3.271, 8.514], [4.673, 9.651, 0.785], [4.455, 3.322, 4.081], [3.145, 0.83, 5.355], [8.169, 0.456, 7.096], [5.88, 1.883, 6.592], [2.256, 7.971, 0.866], [6.554, 5.924, 9.094], [10.36, 2.506, 2.007], [4.179, 7.422, 6.165], [4.93, 1.551, 10.144], [3.509, 7.364, 9.161], [5.74, 1.691, 2.097], [0.073, 6.942, 6.379], [8.602, 7.122, 0.263], [10.259, 1.978, 9.718], [0.27, 3.86, 4.901], [0.491, 6.036, 9.628], [8.589, 8.21, 8.214], [1.924, 9.416, 7.288], [7.378, 7.545, 5.342], [1.981, 4.799, 2.554], [2.633, 5.214, 5.432], [5.943, 5.041, 5.973], [0.373, 1.425, 6.717], [8.71, 5.454, 6.823], [7.432, 8.323, 2.311], [6.614, 10.235, 4.246], [7.71, 3.268, 0.478]], "N": [[7.082, 4.905, 7.591], [0.507, 3.827, 3.061], [10.479, 5.558, 7.809], [8.847, 7.317, 6.538], [5.636, 3.295, 5.489], [1.022, 6.036, 4.976], [7.575, 7.348, 9.466], [3.365, 8.285, 7.563], [7.723, 8.794, 4.028], [1.652, 4.43, 9.288], [0.712, 2.473, 0.412], [4.17, 5.63, 6.261], [1.021, 9.33, 0.669]], "O": [[6.81, 4.512, 10.277], [1.668, 3.921, 6.443], [7.73, 2.165, 7.183], [1.823, 0.47, 6.5], [0.236, 8.378, 3.224], [9.826, 0.228, 6.922], [10.588, 2.144, 5.211], [10.291, 0.614, 2.43], [0.814, 8.506, 6.294], [9.366, 4.534, 5.43], [3.257, 4.671, 3.833], [4.897, 9.903, 4.3], [3.232, 7.831, 4.505], [10.111, 8.39, 9.18], [4.765, 6.063, 9.298], [4.382, 0.97, 6.582], [3.37, 2.44, 10.039], [6.923, 0.387, 5.816], [4.434, 0.782, 1.346], [1.915, 7.016, 9.962], [0.166, 2.591, 8.068], [6.472, 1.981, 0.491], [3.396, 9.087, 2.158], [10.006, 6.07, 0.293], [5.185, 10.493, 9.895], [7.529, 6.643, 1.698], [8.622, 2.735, 9.696], [5.713, 2.325, 8.581], [9.949, 0.269, 9.91], [2.776, 4.228, 1.105], [7.757, 9.809, 8.145], [8.891, 8.74, 1.263], [6.851, 0.919, 3.157], [5.434, 3.344, 2.603], [6.176, 9.168, 1.499], [2.382, 10.258, 4.222], [7.043, 5.86, 4.831], [3.881, 8.223, 0.019], [5.867, 7.918, 6.172], [8.692, 3.201, 1.905], [2.036, 6.633, 2.217], [3.334, 1.999, 4.096], [1.508, 10.083, 8.817]], "Si": [[0.345, 9.642, 9.803], [3.563, 9.261, 3.753], [0.798, 4.154, 7.872], [2.086, 3.358, 10.565]], "Sr": [[5.128, 5.515, 1.289], [10.267, 10.036, 4.778], [5.362, 9.719, 7.684], [9.395, 5.764, 3.028], [2.191, 0.888, 2.054], [7.909, 2.766, 4.418], [3.958, 3.991, 8.123], [7.622, 10.371, 10.528]]}}, "structure_relaxed_by_dft": {"cubic_cell_side_angstrom": 10.648, "positions_angstrom": {"Al": [[10.373, 9.485, 1.882], [1.537, 7.348, 3.816], [7.279, 3.271, 8.515], [4.654, 9.629, 0.791], [4.459, 3.328, 4.063], [3.156, 0.829, 5.342], [8.17, 0.46, 7.099], [5.887, 1.882, 6.58], [2.246, 7.952, 0.864], [6.53, 5.914, 9.075], [10.338, 2.512, 2.005], [4.179, 7.406, 6.158], [4.923, 1.539, 10.132], [3.498, 7.346, 9.147], [5.728, 1.692, 2.098], [0.08, 6.935, 6.374], [8.58, 7.101, 0.26], [10.237, 1.976, 9.703], [0.276, 3.861, 4.893], [0.486, 6.022, 9.611], [8.578, 8.198, 8.199], [1.92, 9.414, 7.272], [7.37, 7.535, 5.335], [1.976, 4.791, 2.537], [2.632, 5.204, 5.413], [5.944, 5.036, 5.955], [0.379, 1.431, 6.701], [8.696, 5.443, 6.818], [7.419, 8.307, 2.31], [6.603, 10.219, 4.246], [7.688, 3.269, 0.484]], "N": [[7.063, 4.897, 7.575], [0.514, 3.818, 3.057], [10.464, 5.55, 7.795], [8.839, 7.307, 6.524], [5.636, 3.293, 5.473], [1.019, 6.019, 4.971], [7.557, 7.335, 9.444], [3.356, 8.269, 7.546], [7.715, 8.782, 4.027], [1.661, 4.422, 9.264], [0.708, 2.477, 0.412], [4.165, 5.613, 6.247], [1.023, 9.319, 0.665]], "O": [[6.787, 4.498, 10.248], [1.661, 3.903, 6.418], [7.726, 2.167, 7.182], [1.834, 0.488, 6.49], [0.239, 8.374, 3.218], [9.827, 0.226, 6.922], [10.556, 2.142, 5.195], [10.262, 0.616, 2.422], [0.818, 8.499, 6.272], [9.356, 4.522, 5.435], [3.247, 4.661, 3.817], [4.885, 9.898, 4.319], [3.241, 7.804, 4.487], [10.102, 8.38, 9.15], [4.744, 6.041, 9.278], [4.384, 0.98, 6.574], [3.369, 2.424, 10.017], [6.924, 0.388, 5.814], [4.425, 0.78, 1.346], [1.904, 7.007, 9.94], [0.162, 2.587, 8.057], [6.462, 1.971, 0.491], [3.388, 9.075, 2.156], [9.983, 6.048, 0.293], [5.173, 10.462, 9.888], [7.502, 6.629, 1.691], [8.609, 2.737, 9.691], [5.712, 2.299, 8.571], [9.924, 0.27, 9.898], [2.781, 4.213, 1.101], [7.745, 9.794, 8.138], [8.874, 8.718, 1.254], [6.835, 0.925, 3.165], [5.43, 3.355, 2.582], [6.156, 9.158, 1.521], [2.373, 10.237, 4.228], [7.044, 5.853, 4.813], [3.876, 8.195, 0.025], [5.865, 7.899, 6.172], [8.672, 3.206, 1.913], [2.033, 6.622, 2.211], [3.351, 1.991, 4.078], [1.505, 10.087, 8.796]], "Si": [[0.345, 9.633, 9.786], [3.56, 9.247, 3.752], [0.798, 4.144, 7.858], [2.085, 3.349, 10.541]], "Sr": [[5.098, 5.544, 1.29], [10.229, 10.032, 4.764], [5.355, 9.713, 7.68], [9.345, 5.741, 3.035], [2.184, 0.909, 2.07], [7.923, 2.746, 4.428], [3.958, 3.95, 8.089], [7.602, 10.354, 10.511]]}}, "run_times": ["melt and quench on the learned potential PET-MAD-S 1.6 (with VASP's single points, to correct its pressure), 6 runs (99 to 100 atoms): 2,549 to 2,767 s each on 4 vCPUs (Intel Xeon).", "r²SCAN+rVV10 relaxation in VASP, 6 runs (99 to 100 atoms): 208 to 716 s each on 16 vCPUs (AMD EPYC, Intel Xeon).", "r²SCAN response to a field in VASP, 4 runs (99 to 100 atoms): 747 to 1,230 s each on 16 vCPUs (AMD EPYC, Intel Xeon).", "r²SCAN+rVV10 force constants in VASP, 4 runs (99 to 100 atoms): 644 to 1,065 s each on 16 vCPUs (AMD EPYC, Intel Xeon).", "r²SCAN+rVV10 elastic constants in VASP, 6 runs (99 to 100 atoms): 585 to 1,150 s each on 16 vCPUs (AMD EPYC, Intel Xeon).", "HSE06 levels in VASP, 4 runs (99 to 100 atoms): 82 to 173 s each on 16 vCPUs (AMD EPYC, Intel Xeon).", "r²SCAN optical spectrum in VASP, 4 runs (99 to 100 atoms): 293 to 633 s each on 16 vCPUs (AMD EPYC, Intel Xeon)."]}